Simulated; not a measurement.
{"formula": "Hf4FeCo", "space_group": "I422", "property": "magnetocrystalline anisotropy and orbital moments", "method": {"name": "r²SCAN with spin–orbit coupling, in the projected form, by second variation, summed by tetrahedra", "program": "dft", "known_error": "On 20 ferromagnetic metals in our tests, given their measured structures and orders, it had the measured easy direction for 16 and the anisotropy constant within a factor of two for 10, but another order can reverse its sign. r²SCAN has no unique form for spins that can tilt. On 60 random magnets with small cells, in the DFT code but with smearing, older PAW data and coarser k-meshes, the spin–orbit part in its multicollinear form, which we trust less, differed from the projected form's by a median of 21%, and had the other sign for 6. In the projected form, second variation came within 10% of self-consistent runs for 56 of the 58 of those that had both."}, "notes": ["With so heavy an element, second variation can be a third off a self-consistent result.", "The anisotropy is for 0 K, and includes the dipolar energy. We haven't tested the orbital moments against measurements.", "The remaining notes are on the crystal's structure and ground state.", "r²SCAN puts the magnetic metals Cr, Fe and Co too low in energy beside many of their compounds, so one that has been made can seem unstable, most of all where that element is among its competing phases.", "r²SCAN can give a metal moments that are too large, or that the real one lacks, and can choose the wrong order."], "caution": "The crystal's structure or ground state is in some doubt; see the notes after the results.", "structure": {"cell": {"a": 6.206, "c": 5.601}, "sites": [["Hf", "8j", 0.3228, 0.8228, 0.25], ["Fe", "2a", 0, 0, 0], ["Co", "2b", 0, 0, 0.5]], "relaxed_in": "r²SCAN", "starting_structure": "a calculated one from the Alexandria database"}, "values": {"anisotropy_constant_MJ_per_m3": 0.048, "anisotropy_energy_meV_per_magnetic_atom": 0.016, "easy_axis": "[110]", "hard_axis": "c", "direction_is_clear_of_the_k_point_error": false, "orbital_moments_μB": {"spins along [110]": {"Hf": -0.007, "Fe": 0.014, "Co": 0.036}, "spins along [1 −1 0]": {"Hf": -0.007, "Fe": 0.017, "Co": 0.039}}}, "ground_state": {"method": "r²SCAN", "program": "dft", "energy_above_hull_meV_per_atom": 88, "magnetic_order": "antiferromagnetic", "kind_of_order_is_decided_in_this_method": false}, "notes_on_the_results": {"notes": ["In the calculated order, spins are opposed in all of the Co–Fe pairs at 2.80 Å. The real crystal's pattern can be another.", "Spin–orbit coupling is added to the collinear state by second variation. In r²SCAN the spin moments within atomic spheres are Hf ±0.05 and 0.00; Fe ±1.14; Co ±0.75 μB. The magnetic atoms are taken to be those of Fe and Co.", "The easiest direction comes out as [110]. Spins along [1 −1 0] cost 0.0162 meV per magnetic atom more, and along c, the hardest, 0.0601. The barrier between the first two is K = 0.048 MJ/m³, to within about 0.082 from the k-points and how they are summed. K is too near its error, so which direction is easier isn't settled. The order has less symmetry than the crystal, and this is for the domain whose spins are reversed by the shortest step along [1 −1 1] and kept by that along [111].", "In meV per magnetic atom, the energy along [1 −1 0] less that along [110] is made of +0.0358 from spin–orbit coupling in second variation with smearing, −0.0189 from removing the smearing and −0.0007 from the dipolar fields between the atoms (without a sample's shape). Half the change in each element's spin–orbit energy is Hf −0.0267, Fe −0.0017, Co +0.0081. That splits what two elements cause together equally between them, and would add up to the first part if second order were exact. Here the shares add up to −0.0203, which is far from it, so they are at best a rough guide to which element causes the anisotropy.", "Orbital moments are means over a site's atoms, projected on orthogonalised (Löwdin) atomic orbitals, in second variation, and positive where parallel to the atom's spin.", "The dipolar part is summed over the spin density of the run without spin–orbit coupling. It leaves out each atom's field on itself, taking an atom to be all the points that lie nearest to it.", "In its projected form, r²SCAN sees the spin density only along the direction that is being tested, so a tilt of the spins away from that direction has no exchange field.", "By the DFT code's own check, second variation's spin–orbit part may be off even in sign, through terms of higher order in the coupling or too coarse a k-mesh.", "The finest k-mesh has 1,440 points. The directions' energies are summed on it by tetrahedra, which have no smearing but converge more slowly with the k-mesh. The density, the spin and orbital moments and the elements' shares have a Gaussian smearing of 0.1 eV. The PAW data and the cutoff, of 561 eV, are the defaults of the DFT code.", "The remaining notes are on the crystal's structure and ground state.", "In its magnetic order, a distortion strains the crystal by up to 0.3%, which is averaged out in the structure that is given."]}, "run_times": {"this_property": ["r²SCAN single point (12 atoms, 180 k-points, spin-polarised): 63 s on 8 vCPUs (Intel Xeon).", "NumPy and SciPy, dipolar sum over the spin density: 4 s on 8 vCPUs (Intel Xeon).", "r²SCAN single point with force-theorem magnetic anisotropy, continued from the converged state (12 atoms, 180 k-points, 1,440-point k-mesh for the non-self-consistent bands, spin-polarised): 9.3 min on 8 vCPUs (Intel Xeon).", "Together these used 83 vCPU-minutes."]}}